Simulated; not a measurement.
{"formula": "CrPdPt4", "space_group": "Pmmm", "property": "altermagnetism and spin splitting", "method": {"name": "r²SCAN", "program": "dft", "known_error": "Its classing of a given order agreed with a second analysis for all 137 antiferromagnets in our tests, so it is as sure as the calculated order and structure."}, "notes": ["In the calculated order, spins are opposed in all of the Cr–Cr pairs at 2.75 Å and in none at 3.91 Å. The real crystal's pattern can be another.", "The values leave out spin–orbit coupling.", "The remaining notes are on the crystal's structure and ground state.", "r²SCAN puts the magnetic metals Cr, Fe and Co too low in energy beside many of their compounds, so one that has been made can seem unstable, most of all where that element is among its competing phases.", "r²SCAN can give a metal moments that are too large, or that the real one lacks, and can choose the wrong order."], "values": {"is_altermagnet": false, "largest_spin_moment_within_a_sphere_μB": 3.0}, "structure": {"cell": {"a": 2.753, "b": 3.91, "c": 8.311}, "sites": [["Cr", "1a", 0, 0, 0], ["Pd", "1h", 0.5, 0.5, 0.5], ["Pt", "2q", 0, 0, 0.3298], ["Pt", "2t", 0.5, 0.5, 0.1607]], "relaxed_in": "r²SCAN", "starting_structure": "a calculated one from the Alexandria database"}, "ground_state": {"method": "r²SCAN", "program": "dft", "energy_above_hull_meV_per_atom": 46, "magnetic_order": "antiferromagnetic"}, "notes_on_the_results": {"notes": ["It isn't an altermagnet, since a translation takes one spin's atoms to the other's, which makes the two spins' bands the same at every k-point. None of the orders that were searched is one."]}}